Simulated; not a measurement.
{"series": "Zr adatoms at steps of Ni", "what_changes": "the step", "about": "These values are gathered from the members' own records, and the series may have further members that aren't given here. A pair of members is compared in the methods that have both. The methods disagree on it if two put it in opposite orders, each by more than any stated margin, and it's otherwise too close to tell if one is within that margin. Signs are counted likewise. A percentage is null where the mean size is within the margin. Agreement between methods doesn't show that they're right.", "quantities": [{"quantity": "barrier for hopping along the step's foot, in eV", "methods_and_checks": ["Plane-wave PAW in the DFT code. Sites and paths were searched on a learned potential that was corrected to each member's first method, and were converged in every semilocal one, while any hybrid's values are single points. The steps lie only four to six rows apart, and wider terraces weren't tried. That, the slab's thinness and its k-mesh can each move a small value by a large part of itself. A barrier for hopping is the highest saddle on the lowest route that was found from the adatom's lowest site to a copy of it, less that site's energy. Against 5 measured barriers along steps, r²SCAN+rVV10's median error is 35% (0.27 eV), and against 10 measured Ehrlich–Schwoebel barriers it is 0.15 eV (120% of their mean size), with 0.68 eV the worst. PBEsol's are 39% and 136%, and RPBE's 30% and 98%. Always guessing the median measured value would err by 18% and 0.05 eV (44%), so both miss our marks. It was noticed afterwards that one measured descent probably counts from a trap at the step's brink. Counted so, r²SCAN+rVV10's median error falls to 0.10 eV (85%), which still misses. Real steps have kinks, at which descent can be easier."], "members": [{"member": "a B step (with a triangular microfacet) of Ni(111)", "RPBE": 0.172, "r²SCAN+rVV10": 0.147}, {"member": "a close-packed step of Ni(100)", "note": "Its own record lists a doubt, and the adatom is only metastable on the surface.", "RPBE": 0.297, "r²SCAN+rVV10": 0.284}, {"member": "an A step (with a square microfacet) of Ni(111)", "RPBE": 0.206, "r²SCAN+rVV10": 0.15}], "agreement": {"margin": 0.02, "r²SCAN+rVV10 against RPBE": {"on_each_member's_sign": {"agree": 3, "disagree": 0}, "on_each_pair's_order": {"agree": 2, "disagree": 0, "too_close_to_tell": 1}, "mean_difference": -0.0313, "mean_absolute_difference_as_percent_of_the_mean_size": 13.9, "mean_absolute_difference_in_changes_between_members_as_percent_of_their_mean_size": 34.4}}}, {"quantity": "Ehrlich–Schwoebel barrier, by a hop, in eV", "methods_and_checks": ["Plane-wave PAW in the DFT code. Sites and paths were searched on a learned potential that was corrected to each member's first method, and were converged in every semilocal one, while any hybrid's values are single points. The steps lie only four to six rows apart, and wider terraces weren't tried. That, the slab's thinness and its k-mesh can each move a small value by a large part of itself. An Ehrlich–Schwoebel barrier is the descent's saddle less that of the terrace's hop. Against 5 measured barriers along steps, r²SCAN+rVV10's median error is 35% (0.27 eV), and against 10 measured Ehrlich–Schwoebel barriers it is 0.15 eV (120% of their mean size), with 0.68 eV the worst. PBEsol's are 39% and 136%, and RPBE's 30% and 98%. Always guessing the median measured value would err by 18% and 0.05 eV (44%), so both miss our marks. It was noticed afterwards that one measured descent probably counts from a trap at the step's brink. Counted so, r²SCAN+rVV10's median error falls to 0.10 eV (85%), which still misses. Real steps have kinks, at which descent can be easier."], "members": [{"member": "a B step (with a triangular microfacet) of Ni(111)", "RPBE": 1.029}, {"member": "a close-packed step of Ni(100)", "note": "Its own record lists a doubt, and the adatom is only metastable on the surface.", "RPBE": 0.874, "r²SCAN+rVV10": 1.145}, {"member": "an A step (with a square microfacet) of Ni(111)", "RPBE": 1.06}]}, {"quantity": "Ehrlich–Schwoebel barrier, by exchange, in eV", "methods_and_checks": ["Plane-wave PAW in the DFT code. Sites and paths were searched on a learned potential that was corrected to each member's first method, and were converged in every semilocal one, while any hybrid's values are single points. The steps lie only four to six rows apart, and wider terraces weren't tried. That, the slab's thinness and its k-mesh can each move a small value by a large part of itself. An Ehrlich–Schwoebel barrier is the descent's saddle less that of the terrace's hop. Against 5 measured barriers along steps, r²SCAN+rVV10's median error is 35% (0.27 eV), and against 10 measured Ehrlich–Schwoebel barriers it is 0.15 eV (120% of their mean size), with 0.68 eV the worst. PBEsol's are 39% and 136%, and RPBE's 30% and 98%. Always guessing the median measured value would err by 18% and 0.05 eV (44%), so both miss our marks. It was noticed afterwards that one measured descent probably counts from a trap at the step's brink. Counted so, r²SCAN+rVV10's median error falls to 0.10 eV (85%), which still misses. Real steps have kinks, at which descent can be easier."], "members": [{"member": "a B step (with a triangular microfacet) of Ni(111)", "RPBE": 0.162}, {"member": "a close-packed step of Ni(100)", "note": "Its own record lists a doubt, and the adatom is only metastable on the surface.", "RPBE": 0.069, "r²SCAN+rVV10": 0.393}, {"member": "an A step (with a square microfacet) of Ni(111)", "RPBE": 0.331}]}, {"quantity": "energy at the step's foot, from the terrace, in eV", "methods_and_checks": ["Plane-wave PAW in the DFT code. Sites and paths were searched on a learned potential that was corrected to each member's first method, and were converged in every semilocal one, while any hybrid's values are single points. The steps lie only four to six rows apart, and wider terraces weren't tried. That, the slab's thinness and its k-mesh can each move a small value by a large part of itself. It is negative where the step's foot binds the adatom more strongly than the terrace does. It wasn't checked against measurements."], "members": [{"member": "a B step (with a triangular microfacet) of Ni(111)", "RPBE": -0.813}, {"member": "a close-packed step of Ni(100)", "note": "Its own record lists a doubt, and the adatom is only metastable on the surface.", "RPBE": -0.589, "r²SCAN+rVV10": -0.572}, {"member": "an A step (with a square microfacet) of Ni(111)", "RPBE": -0.971}]}, {"quantity": "adsorption energy at the step's foot, in eV", "methods_and_checks": ["Plane-wave PAW in the DFT code. Sites and paths were searched on a learned potential that was corrected to each member's first method, and were converged in every semilocal one, while any hybrid's values are single points. The steps lie only four to six rows apart, and wider terraces weren't tried. That, the slab's thinness and its k-mesh can each move a small value by a large part of itself. An adsorption energy is from the clean slab and the free atom, and is negative where the atom binds. Against 26 measured adsorption energies of metal atoms, nearly all on metals, r²SCAN+rVV10's median error is 26% (0.53 eV; always guessing the measured median gives 15%), and it binds too strongly in 21. That misses our mark of 10%."], "members": [{"member": "a B step (with a triangular microfacet) of Ni(111)", "RPBE": -6.664, "r²SCAN+rVV10": -6.953}, {"member": "a close-packed step of Ni(100)", "note": "Its own record lists a doubt, and the adatom is only metastable on the surface.", "RPBE": -6.805, "r²SCAN+rVV10": -7.131}, {"member": "an A step (with a square microfacet) of Ni(111)", "RPBE": -6.818, "r²SCAN+rVV10": -7.138}], "agreement": {"margin": 0.02, "r²SCAN+rVV10 against RPBE": {"on_each_member's_sign": {"agree": 3, "disagree": 0}, "on_each_pair's_order": {"agree": 2, "disagree": 0, "too_close_to_tell": 1}, "mean_difference": -0.312, "mean_absolute_difference_as_percent_of_the_mean_size": 4.6, "mean_absolute_difference_in_changes_between_members_as_percent_of_their_mean_size": 24.0}}}]}